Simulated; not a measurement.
{"formula": "Ba3CaLa2Cu6O13", "space_group": "Cm", "property": "magnetic ground state among collinear orders", "method": {"name": "r²SCAN", "program": "dft", "known_error": "On insulators without a U in our tests, it told rightly whether a magnet has a net moment or is an antiferromagnet in 124 of 135, missed measured ordered moments by 0.4 μB on average, and gave an order to 9 of 22 that really have none. Its competing phases and elements may have used any of our builds. Put on one zero, their energies agreed within 0.13 meV per atom in nine of ten, but about one magnetic run in fifty ended in another state."}, "notes": ["The moments are spins alone, and a site's is that within a sphere whose radius is about 0.4 of its atom's shortest bond.", "A label such as Cu1 counts that element's sites, in the structure's order.", "r²SCAN binds monovalent Cu in oxides too weakly against divalent Cu and the metal, by about 0.1 eV for each Cu atom in our test against measurement. So it makes Cu₂O unstable against CuO and Cu, though the real one is stable."], "caution": "Some of these results are doubtful; see the notes after them.", "values": {"magnetic_order": "antiferromagnetic", "kind_of_order_is_decided_in_this_method": true, "net_moment_μB_per_formula_unit": 0.0, "site_moments_μB": {"Cu1": [0.49, -0.49], "Cu2": [0.38, -0.38], "Cu3": [0.49, -0.49], "O6": [0.04, -0.04], "O7": [0.09, -0.09]}, "list_of_orders": [{"order": "spins opposed in all of the Cu1–Cu3 pairs at 3.34 Å, all of the Cu2–Cu2 pairs at 3.69 Å, all of the Cu1–Cu1 pairs at 3.85 Å, all of the Cu3–Cu3 pairs at 3.85 Å, none of the Cu1–Cu2 pairs at 4.14 Å and none of the Cu2–Cu3 pairs at 4.34 Å", "energy_meV_per_magnetic_atom": -43}, {"order": "the ground state's order (spins opposed in all of the Cu1–Cu3 pairs at 3.34 Å, all of the Cu2–Cu2 pairs at 3.69 Å, all of the Cu1–Cu1 pairs at 3.85 Å, all of the Cu3–Cu3 pairs at 3.85 Å, all of the Cu1–Cu2 pairs at 4.14 Å and none of the Cu2–Cu3 pairs at 4.34 Å)", "energy_meV_per_magnetic_atom": -43}, {"order": "spins opposed in all of the Cu1–Cu3 pairs at 3.34 Å, all of the Cu2–Cu2 pairs at 3.69 Å, all of the Cu1–Cu1 pairs at 3.85 Å, all of the Cu3–Cu3 pairs at 3.85 Å, none of the Cu1–Cu2 pairs at 4.14 Å and all of the Cu2–Cu3 pairs at 4.34 Å", "energy_meV_per_magnetic_atom": -42}, {"order": "spins opposed in all of the Cu1–Cu3 pairs at 3.34 Å, all of the Cu2–Cu2 pairs at 3.69 Å, all of the Cu1–Cu1 pairs at 3.85 Å, all of the Cu3–Cu3 pairs at 3.85 Å, all of the Cu1–Cu2 pairs at 4.14 Å and all of the Cu2–Cu3 pairs at 4.34 Å", "energy_meV_per_magnetic_atom": -42}, {"order": "no moments", "energy_meV_per_magnetic_atom": 0}]}, "structure": {"cell": {"a": 7.712, "b": 7.813, "c": 11.83, "beta": 90.33}, "sites": [["Ba", "2a", 0, 0, 0], ["Ba", "2a", -0.0035, 0, 0.3831], ["Ba", "2a", 0.4949, 0, 0.0024], ["Ca", "2a", 0.4964, 0, 0.7007], ["La", "2a", 0.4976, 0, 0.4069], ["La", "2a", 0.9951, 0, 0.6931], ["Cu", "4b", 0.2428, 0.2506, 0.5516], ["Cu", "4b", 0.2475, 0.2312, 0.2015], ["Cu", "4b", 0.2472, 0.2504, 0.8336], ["O", "2a", 0.2476, 0, 0.825], ["O", "2a", 0.249, 0, 0.5519], ["O", "2a", 0.3005, 0, 0.2335], ["O", "2a", 0.7377, 0, 0.5631], ["O", "2a", 0.7473, 0, 0.8266], ["O", "4b", 0.212, 0.2907, 0.3488], ["O", "4b", 0.2519, 0.2575, 0.0508], ["O", "4b", 0.4923, 0.2446, 0.5554], ["O", "4b", 0.4972, 0.2502, 0.8237]], "relaxed_in": "r²SCAN", "starting_structure": "a calculated one from the Materials Project"}, "ground_state": {"method": "r²SCAN", "program": "dft", "energy_above_hull_meV_per_atom": 22}, "notes_on_the_results": {"notes": ["By their coarse meshes of k-points, the list's energies can be several meV off.", "Learned potentials relaxed some other structures of this formula and put them higher, and DFT didn't calculate them, so one may still be lower.", "Spins are opposed in all of the Cu1–Cu3 pairs at 3.34 Å and in all of the Cu2–Cu2 pairs at 3.61 Å. The pairs that O bridges at over 140° are Cu–O–Cu at 3.61 to 4.15 Å (146 to 177°), all opposed.", "This is the lowest state found from 46 collinear starts. The list's distances and energies, per Cu, are from rougher runs with fewer k-points, on the structure relaxed from parallel spins. With the two compared states relaxed and with the full k-points, this state lies 50 meV per Cu below the state without moments. The order that is lowest in the list has no final run to set against this one, so the pattern of the opposed spins is in doubt. The list leaves out further states, from −39 up. In the list, the state at 0 is a metal.", "Without a U, the gap in r²SCAN of a compound with moments on an open d shell can be several times too narrow."]}}